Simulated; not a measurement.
{"formula": "RbTl2NpCl6", "space_group": "R3", "property": "magnetic ground state among collinear orders", "method": {"name": "r²SCAN+rVV10", "program": "dft", "known_error": "On compounds of Ce, Yb and the actinides in our tests, it told rightly whether a magnet has a net moment or is an antiferromagnet in 29 of 41, and gave moments to 30 of 43 that have no magnetic order."}, "notes": ["The moments are spins alone, and a site's is that within a sphere whose radius is about 0.4 of its atom's shortest bond.", "The values with spin–orbit coupling rest on a further run, with no atom moved and the spins started along c. All the others leave it out. A small change in an actinide's spin doesn't show that the coupling matters little.", "A partly filled 5f shell has several states in r²SCAN, and a calculation can end in one that is up to 0.1 eV per atom above the lowest, with another gap and another ranking of the magnetic orders.", "The moments on neptunium are the spins alone, without the orbital moment, which opposes the spin and is usually as large or larger. The real moments on neptunium, and their order, may be quite different, or they may vanish.", "r²SCAN puts the filled 5f levels of neptunium too high and the empty ones too low, so the real gap may be much wider than r²SCAN's, as it was by 1.5 to 2 eV in our tests of three dioxides.", "With spin–orbit coupling a gap in r²SCAN+rVV10 is usually too narrow, so it needn't be nearer the real one than the gap without."], "caution": "Some of these results are doubtful; see the notes after them.", "structure": {"cell": {"a": 7.964, "c": 18.542}, "sites": [["Rb", "3a", 0, 0, 0], ["Tl", "3a", 0, 0, 0.2265], ["Tl", "3a", 0, 0, 0.7426], ["Np", "3a", 0, 0, 0.518], ["Cl", "9b", -0.0052, 0.7358, 0.616], ["Cl", "9b", 0.0696, 0.3449, 0.1112]], "relaxed_in": "r²SCAN+rVV10", "starting_structure": "a calculated one from the Alexandria database"}, "values": {"magnetic_order": "ferromagnetic", "kind_of_order_is_decided_in_this_method": false, "net_moment_μB_per_formula_unit": 4.0, "magnetisation_T": 0.14, "site_moments_μB": {"Np": 3.68}, "with_spin_orbit": {"sizes_of_spin_moments_μB": {"Np": 3.54}, "net_spin_moment_μB_per_formula_unit": 3.88}, "without_it_on_the_same_k_points": {"sizes_of_spin_moments_μB": {"Np": 3.68}, "net_spin_moment_μB_per_formula_unit": 4.0}, "list_of_orders": [{"order": "parallel spins", "energy_meV_per_magnetic_atom": 0}, {"order": "spins opposed in 2/3 of the Np–Np pairs at 7.70 Å", "energy_meV_per_magnetic_atom": 0.1}, {"order": "spins opposed in all of the Np–Np pairs at 7.70 Å", "energy_meV_per_magnetic_atom": 0.3}, {"order": "spins opposed in 1/3 of the Np–Np pairs at 7.70 Å", "energy_meV_per_magnetic_atom": 0.5}]}, "ground_state": {"method": "r²SCAN+rVV10", "program": "dft", "energy_above_hull_meV_per_atom": 67}, "notes_on_the_results": {"notes": ["By their coarse meshes of k-points, the list's energies can be several meV off.", "The crystal's relaxation moved far from the starting structure.", "The magnetic order is undecided, since the lowest states are too close to rank with confidence. One of them has opposed spins and no net moment, and the values are for another. The spins lie 7.7 Å or more apart and hardly couple, so they would be paramagnetic at all but the lowest temperatures.", "This is the lowest state found from eight collinear starts. The list's distances and energies, per Np, are from rougher runs with fewer k-points, on the structure relaxed from parallel spins. With the full k-points, and relaxed only where that promised a gain, the best other state lies 0.1 meV per Np higher."]}}